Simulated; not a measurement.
{"series": "Ions by the loss of X from GeEtX, in the gas", "what_changes": "the ligand X", "about": "These values are gathered from the members' own records, and the series may have further members that aren't given here. A pair of members is compared in the methods that have both. The methods disagree on it if two put it in opposite orders, each by more than any stated margin, and it's otherwise too close to tell if one is within that margin. Signs are counted likewise. A percentage is null where the mean size is within the margin. Agreement between methods doesn't show that they're right.", "quantities": [{"quantity": "the threshold at 0 K of dissociative attachment, with the electron on what is lost, in eV", "methods_and_checks": ["A threshold is the least energy that an electron has to bring for the parts at rest, with no barrier or resonance calculated, and a negative one means that the step gives out energy. Single points in PySCF, in a triple-zeta basis with diffuse functions (quadruple zeta for CCSD(T)), on ωB97X-D3(BJ) structures, with a shared spin–orbit shift and, unless the value is vertical, zero-point energy. A member may never have been made. Each ion has the lowest form that any start reached. Other isomers weren't searched for, and may lie lower. Thresholds of attachment aren't checked against measurements."], "members": [{"member": "e⁻ + GeHEt → GeEt + H⁻ (X = H)", "ωB97M-V": 2.14, "PBE0-D3(BJ)": 2.21, "r²SCAN-D4": 2.16, "B2GP-PLYP-D3(BJ)": 2.32, "CCSD(T)": 2.21}, {"member": "e⁻ + GeMeEt → GeEt + CH3⁻ (X = Me)", "ωB97M-V": 2.68, "PBE0-D3(BJ)": 2.74, "r²SCAN-D4": 2.66, "B2GP-PLYP-D3(BJ)": 2.74, "CCSD(T)": 2.69}, {"member": "e⁻ + GeEt2 → GeEt + C2H5⁻ (X = Et)", "ωB97M-V": 2.78, "PBE0-D3(BJ)": 2.85, "r²SCAN-D4": 2.77, "B2GP-PLYP-D3(BJ)": 2.86, "CCSD(T)": 2.81}, {"member": "e⁻ + GeEtCl → GeEt + Cl⁻ (X = Cl)", "ωB97M-V": 0.59, "PBE0-D3(BJ)": 0.64, "r²SCAN-D4": 0.62, "B2GP-PLYP-D3(BJ)": 0.63, "CCSD(T)": 0.61}], "agreement": {"margin": 0.05, "all methods": {"on_each_member's_sign": {"agree": 4, "disagree": 0}, "on_each_pair's_order": {"agree": 6, "disagree": 0}}, "PBE0-D3(BJ) against ωB97M-V": {"on_each_member's_sign": {"agree": 4, "disagree": 0}, "on_each_pair's_order": {"agree": 6, "disagree": 0}, "mean_difference": 0.0625, "mean_absolute_difference_as_percent_of_the_mean_size": 3.1, "mean_absolute_difference_in_changes_between_members_as_percent_of_their_mean_size": 1.0}, "r²SCAN-D4 against ωB97M-V": {"on_each_member's_sign": {"agree": 4, "disagree": 0}, "on_each_pair's_order": {"agree": 6, "disagree": 0}, "mean_difference": 0.005, "mean_absolute_difference_as_percent_of_the_mean_size": 1.0, "mean_absolute_difference_in_changes_between_members_as_percent_of_their_mean_size": 2.5}, "B2GP-PLYP-D3(BJ) against ωB97M-V": {"on_each_member's_sign": {"agree": 4, "disagree": 0}, "on_each_pair's_order": {"agree": 6, "disagree": 0}, "mean_difference": 0.09, "mean_absolute_difference_as_percent_of_the_mean_size": 4.4, "mean_absolute_difference_in_changes_between_members_as_percent_of_their_mean_size": 6.2}, "CCSD(T) against ωB97M-V": {"on_each_member's_sign": {"agree": 4, "disagree": 0}, "on_each_pair's_order": {"agree": 6, "disagree": 0}, "mean_difference": 0.0325, "mean_absolute_difference_as_percent_of_the_mean_size": 1.6, "mean_absolute_difference_in_changes_between_members_as_percent_of_their_mean_size": 2.7}}}, {"quantity": "the threshold at 0 K of dissociative ionisation, in eV", "methods_and_checks": ["A threshold is the least energy that an electron has to bring for the parts at rest, with no barrier or resonance calculated, and a negative one means that the step gives out energy. Single points in PySCF, in a triple-zeta basis with diffuse functions (quadruple zeta for CCSD(T)), on ωB97X-D3(BJ) structures, with a shared spin–orbit shift and, unless the value is vertical, zero-point energy. A member may never have been made. Each ion has the lowest form that any start reached. Other isomers weren't searched for, and may lie lower. The check that follows covers only the members that are marked as within it. On 16 measured thresholds of dissociative ionisation (of halomethanes, three hydrides and three carbonyls), ωB97M-V is off by a mean of 0.25 eV (2.1%), which passes the limit of 3% that was set beforehand, as do its trends."], "members": [{"member": "e⁻ + GeHEt → GeEt⁺ + H + 2 e⁻ (X = H)", "ωB97M-V": 9.64, "PBE0-D3(BJ)": 9.62, "r²SCAN-D4": 9.73, "B2GP-PLYP-D3(BJ)": 9.65, "CCSD(T)": 9.8}, {"member": "e⁻ + GeMeEt → GeEt⁺ + CH3 + 2 e⁻ (X = Me)", "ωB97M-V": 9.48, "PBE0-D3(BJ)": 9.49, "r²SCAN-D4": 9.43, "B2GP-PLYP-D3(BJ)": 9.51, "CCSD(T)": 9.62}, {"member": "e⁻ + GeEt2 → GeEt⁺ + C2H5 + 2 e⁻ (X = Et)", "ωB97M-V": 9.28, "PBE0-D3(BJ)": 9.28, "r²SCAN-D4": 9.22, "B2GP-PLYP-D3(BJ)": 9.34, "CCSD(T)": 9.46}, {"member": "e⁻ + GeEtCl → GeEt⁺ + Cl + 2 e⁻ (X = Cl)", "ωB97M-V": 10.92, "PBE0-D3(BJ)": 10.98, "r²SCAN-D4": 11.09, "B2GP-PLYP-D3(BJ)": 10.96, "CCSD(T)": 11.01}], "agreement": {"margin": 0.05, "all methods": {"on_each_member's_sign": {"agree": 4, "disagree": 0}, "on_each_pair's_order": {"agree": 6, "disagree": 0}}, "PBE0-D3(BJ) against ωB97M-V": {"on_each_member's_sign": {"agree": 4, "disagree": 0}, "on_each_pair's_order": {"agree": 6, "disagree": 0}, "mean_difference": 0.0125, "mean_absolute_difference_as_percent_of_the_mean_size": 0.2, "mean_absolute_difference_in_changes_between_members_as_percent_of_their_mean_size": 4.9}, "r²SCAN-D4 against ωB97M-V": {"on_each_member's_sign": {"agree": 4, "disagree": 0}, "on_each_pair's_order": {"agree": 6, "disagree": 0}, "mean_difference": 0.0375, "mean_absolute_difference_as_percent_of_the_mean_size": 0.9, "mean_absolute_difference_in_changes_between_members_as_percent_of_their_mean_size": 16.3}, "B2GP-PLYP-D3(BJ) against ωB97M-V": {"on_each_member's_sign": {"agree": 4, "disagree": 0}, "on_each_pair's_order": {"agree": 6, "disagree": 0}, "mean_difference": 0.035, "mean_absolute_difference_as_percent_of_the_mean_size": 0.4, "mean_absolute_difference_in_changes_between_members_as_percent_of_their_mean_size": 3.1}, "CCSD(T) against ωB97M-V": {"on_each_member's_sign": {"agree": 4, "disagree": 0}, "on_each_pair's_order": {"agree": 6, "disagree": 0}, "mean_difference": 0.143, "mean_absolute_difference_as_percent_of_the_mean_size": 1.4, "mean_absolute_difference_in_changes_between_members_as_percent_of_their_mean_size": 5.7}}}, {"quantity": "the threshold at 0 K of dissociative attachment, with the electron on what remains, in eV", "methods_and_checks": ["A threshold is the least energy that an electron has to bring for the parts at rest, with no barrier or resonance calculated, and a negative one means that the step gives out energy. Single points in PySCF, in a triple-zeta basis with diffuse functions (quadruple zeta for CCSD(T)), on ωB97X-D3(BJ) structures, with a shared spin–orbit shift and, unless the value is vertical, zero-point energy. A member may never have been made. Each ion has the lowest form that any start reached. Other isomers weren't searched for, and may lie lower. Thresholds of attachment aren't checked against measurements."], "members": [{"member": "e⁻ + GeHEt → GeEt⁻ + H (X = H)", "ωB97M-V": 2.14, "PBE0-D3(BJ)": 1.89, "r²SCAN-D4": 1.81, "B2GP-PLYP-D3(BJ)": 2.03, "CCSD(T)": 2.04}, {"member": "e⁻ + GeMeEt → GeEt⁻ + CH3 (X = Me)", "ωB97M-V": 1.97, "PBE0-D3(BJ)": 1.76, "r²SCAN-D4": 1.51, "B2GP-PLYP-D3(BJ)": 1.88, "CCSD(T)": 1.85}, {"member": "e⁻ + GeEt2 → GeEt⁻ + C2H5 (X = Et)", "ωB97M-V": 1.78, "PBE0-D3(BJ)": 1.56, "r²SCAN-D4": 1.3, "B2GP-PLYP-D3(BJ)": 1.72, "CCSD(T)": 1.7}, {"member": "e⁻ + GeEtCl → GeEt⁻ + Cl (X = Cl)", "ωB97M-V": 3.42, "PBE0-D3(BJ)": 3.26, "r²SCAN-D4": 3.17, "B2GP-PLYP-D3(BJ)": 3.34, "CCSD(T)": 3.24}], "agreement": {"margin": 0.05, "all methods": {"on_each_member's_sign": {"agree": 4, "disagree": 0}, "on_each_pair's_order": {"agree": 6, "disagree": 0}}, "PBE0-D3(BJ) against ωB97M-V": {"on_each_member's_sign": {"agree": 4, "disagree": 0}, "on_each_pair's_order": {"agree": 6, "disagree": 0}, "mean_difference": -0.21, "mean_absolute_difference_as_percent_of_the_mean_size": 9.0, "mean_absolute_difference_in_changes_between_members_as_percent_of_their_mean_size": 5.5}, "r²SCAN-D4 against ωB97M-V": {"on_each_member's_sign": {"agree": 4, "disagree": 0}, "on_each_pair's_order": {"agree": 6, "disagree": 0}, "mean_difference": -0.38, "mean_absolute_difference_as_percent_of_the_mean_size": 16.3, "mean_absolute_difference_in_changes_between_members_as_percent_of_their_mean_size": 16.1}, "B2GP-PLYP-D3(BJ) against ωB97M-V": {"on_each_member's_sign": {"agree": 4, "disagree": 0}, "on_each_pair's_order": {"agree": 6, "disagree": 0}, "mean_difference": -0.085, "mean_absolute_difference_as_percent_of_the_mean_size": 3.7, "mean_absolute_difference_in_changes_between_members_as_percent_of_their_mean_size": 3.1}, "CCSD(T) against ωB97M-V": {"on_each_member's_sign": {"agree": 4, "disagree": 0}, "on_each_pair's_order": {"agree": 6, "disagree": 0}, "mean_difference": -0.12, "mean_absolute_difference_as_percent_of_the_mean_size": 5.2, "mean_absolute_difference_in_changes_between_members_as_percent_of_their_mean_size": 6.3}}}]}